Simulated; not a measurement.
{"material": "amorphous Co₅₆B₃₅Si₉", "nominal_atomic_percent": {"B": 35.0, "Co": 56.0, "Si": 9.0}, "how_its_cells_were_made": "The learned potential PET-OMat-S 1.0 cooled 4 melts of about 100 atoms (starting temperature 2400 to 2600 K) at 65 to 73 K/ps, with its pressure corrected to DFT's, to 45% of their starting temperature, and then to 300 K in a few ps. VASP, in r²SCAN at one k-point, with collinear spin from a ferromagnetic start, then relaxed each glass's atoms and volume at 0 K. So fast a quench leaves more disorder than a real glass has, and the composition may really crystallise or unmix.", "cell": "Number 4 of 4. One cell's values scatter about the glass's.", "atoms_in_the_cell": {"B": 35, "Co": 57, "Si": 9}, "structure": {"method": "A learned potential's quench, relaxed in r²SCAN by VASP.", "cubic_cell_side_angstrom": 9.636, "positions_angstrom": {"B": [[7.74, 7.64, 3.54], [7.8, 1.09, 4.11], [0.75, 5.1, 2.26], [8.96, 8.63, 8.42], [4.43, 8.63, 2.64], [4.71, 1.86, 3.24], [4.89, 7.99, 8.5], [3.07, 8.22, 1.65], [9.53, 1.03, 6.21], [9.38, 2.09, 3.64], [9.31, 4.62, 7.99], [8.34, 6.98, 5.93], [1.57, 7.94, 5.43], [3.23, 3.49, 8.36], [0.89, 3.39, 1.12], [4.39, 5.4, 0.85], [3.79, 5.13, 8.81], [2.84, 2.59, 6.61], [7.75, 8.17, 7.11], [7.18, 4.62, 3.47], [3.63, 4.68, 4.05], [0.63, 4.15, 6.6], [5.58, 9.63, 5.97], [4.65, 2.14, 1.47], [4.22, 1.07, 0.11], [6.99, 9.24, 1.13], [2.57, 6.52, 6.06], [0.75, 8.86, 2.34], [6.94, 3.34, 0.74], [1.1, 1.55, 0.08], [3.51, 9.15, 8.98], [6.9, 3.33, 6.43], [5.36, 5.32, 3.44], [1.21, 2.03, 6.99], [4.15, 1.16, 6.29]], "Co": [[2.32, 8.51, 3.61], [6.06, 1.67, 5.05], [1.19, 3.23, 8.6], [8.72, 2.69, 0.03], [1.95, 5.37, 8.03], [2.56, 4.51, 5.83], [0.89, 2.66, 5.19], [8.68, 6.64, 8.04], [2.77, 2.55, 0.71], [2.02, 6.04, 4.0], [2.87, 1.31, 8.2], [2.16, 8.29, 7.6], [6.22, 1.4, 0.53], [5.59, 6.16, 9.07], [4.15, 3.88, 2.35], [8.67, 0.37, 0.23], [6.92, 6.31, 4.61], [1.81, 3.59, 3.05], [6.1, 0.29, 2.91], [1.6, 9.16, 0.39], [4.41, 6.2, 5.07], [3.32, 0.57, 1.98], [8.89, 3.64, 2.36], [0.53, 0.61, 8.08], [1.43, 7.0, 1.84], [9.61, 5.13, 0.31], [4.01, 6.54, 2.48], [8.8, 2.74, 7.11], [6.95, 8.28, 8.99], [0.04, 7.5, 4.09], [2.39, 4.87, 0.88], [7.8, 0.48, 7.36], [3.72, 2.72, 4.75], [8.5, 5.98, 2.57], [0.63, 6.2, 6.12], [5.88, 7.79, 6.7], [5.22, 0.4, 7.92], [3.28, 7.09, 0.01], [0.7, 1.37, 1.98], [5.76, 4.06, 4.94], [9.01, 7.82, 0.82], [8.18, 4.96, 6.26], [8.04, 3.09, 4.65], [3.98, 6.54, 7.39], [6.38, 2.88, 2.74], [7.43, 8.97, 5.07], [8.43, 9.19, 2.67], [2.12, 0.42, 5.91], [7.31, 4.45, 8.55], [6.48, 7.49, 2.08], [4.96, 8.91, 0.69], [6.2, 5.03, 1.64], [0.22, 0.3, 4.35], [4.98, 3.64, 9.57], [9.56, 8.6, 6.4], [4.17, 0.29, 4.4], [4.81, 2.96, 7.04]], "Si": [[7.96, 1.61, 1.95], [6.68, 2.25, 8.21], [0.11, 4.75, 4.38], [7.58, 6.19, 0.4], [2.18, 1.35, 3.74], [5.91, 5.37, 6.81], [1.02, 7.05, 9.16], [5.5, 7.99, 4.24], [3.7, 8.32, 5.9]]}}, "density": {"method": "The volume that VASP's r²SCAN gave after the learned potential's quench.", "known_error": "Against 31 measured amorphous metals it was 3% high on average, and its root-mean-square error in a change was 9%.", "g_per_cm3": 7.41}}